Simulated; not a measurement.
{"material": "A free film of monoclinic (P2₁/c) Hf0.5Zr0.5O2 with (111) faces, 6 layers of cations thick, at its crystal's own lattice, bare, doped with 1 × (1 Sr for Hf and 1 O vacancy) in the cell", "series": ["A free film of Hf0.5Zr0.5O2, 6 layers of cations thick, with 4 in each, at its crystal's own lattice, doped with 1 × (1 Sr for Hf and 1 O vacancy) in the cell. What changes is the phase and its face.", "A free film of a compound in the phase monoclinic (P2₁/c) with (111) faces, 6 layers of cations thick, at its crystal's own lattice, bare, doped with 1 × (1 Sr for the host's cation and 1 O vacancy) in the cell. What changes is the compound.", "A free film of monoclinic (P2₁/c) Hf0.5Zr0.5O2 with (111) faces, 6 layers of cations thick, at its crystal's own lattice, bare, doped with 1 × (a dopant's neutral group) in the cell. What changes is the dopant."], "method": "Plane-wave PAW DFT in VASP 6.6.1, with static nuclei and a 600 eV cutoff, on a neutral periodic film of Zr12Hf11SrO47 with 14 Å of vacuum and a dipole correction. It was cut from the crystal's r²SCAN+rVV10 structure (indexed on a cell of 5.107, 5.209 and 5.268 Å at 90.0°, 99.2° and 90.0°), with a face of 7.295 × 7.409 Å at 115.0°. Hf and Zr fill alternate planes, which cross the film. Energies are on a 1×2 k-mesh that is shifted off Γ. Levels are on a 2×2 one with Γ, which can miss a band's edge, and so are HSE06's energies, as differences from r²SCAN+rVV10's. One-shot HSE06 is HSE06's energy and levels on r²SCAN+rVV10's orbitals, without self-consistency. There is no vibrational energy, substrate or electrode. The cell has 24 cation sites, 4 in each layer, so the dopants aren't dilute. At each depth the learned potential PET-MAD, with an electrostatic term of ours, searched their sites and surroundings, from the undoped film's r²SCAN+rVV10 structure. The dopants stay in the named layers of cations, or for an anion beside them, and anything that only balances their charge may lie about a layer further. The middle is only 2 layers under a face's, so it isn't the bulk. It is both central layers, which dopants may share, so the sign of the vacuum's step there can depend on which the search took. A dopant may also take a Zr's place, and that Zr then takes a nearby Hf's in its layer. r²SCAN+rVV10 relaxed the lowest few, with every atom free and steps from PET-MAD, and the other functionals' values are single points on the lowest that keeps the phase, or failing that the lowest. For the solution energy the undoped film takes up 1 cation of rock-salt SrO and gives off 1 cation of monoclinic HfO2. By our own mark, a doped film keeps its phase if the bonds of the half of its cations that lie furthest from the dopants are, as vectors, within 0.16 Å of the undoped film's on average.", "known_errors": ["r²SCAN+rVV10's segregation energies, against 4 estimated from annealed surfaces (Y in ZrO2 and Al2O3, Ca in MgO and Mg in Al2O3): 143% off on average (our mark is 50%), and 3 are too large in size; 4 of 4 have the right sign. This missed our marks. Their trends across dopants, and the solution energies, are unchecked.", "The crystals' ionisation energies in HSE06, one-shot or self-consistent, against 9 from photoemission on oxides and GaN: 7% off on average (our mark is 10%), and 3 are too large in size; the changes between them are 71% off (mark 50%), and 24 of 27 go the right way. This missed our marks.", "A search with twice the effort, from another seed, found a lower form, by over 0.05 eV a cell, in 3 of 35 of the dopants' depths that keep their phase. The largest gain was 1.05 eV a cell, or 70% of their mean solution energy.", "In PBEsol, Quantum ESPRESSO's energies for each area differ from VASP's by 1.1% on average, in 82 of our bare films.", "On average over the 306 of our bare Hf0.5Zr0.5O2 films that had both, one-shot HSE06 differs from self-consistent HSE06 by 0.2% in the energy for each area, +0.05 eV (+0.6%) in the ionisation energy and +0.13 eV (+2.4%) in the gap.", "A dopant's own empty level may be further off. One-shot gaps are wider than self-consistent ones by 10% in TiO2, 32% in CeO2, and within 5% of them in our other compounds that had both.", "A doped film often has several nearly tied forms, and which is lowest can change the vacuum's step by 1 eV, or as much as its whole size."], "thickness_at_the_crystal's_density_nm": 1.69, "segregation_energy_eV_per_Sr": {"about": "The film's energy with the dopants there, over that with them in its middle.", "in the top layer": {"r²SCAN+rVV10": -2.24, "r²SCAN": -2.161, "PBEsol": -2.007, "LDA": -2.064, "one-shot HSE06": -2.111, "methods_agree_on_the_sign": "yes"}, "in the second layer": {"r²SCAN+rVV10": -1.227, "r²SCAN": -1.29, "PBEsol": -1.2, "LDA": -1.185, "one-shot HSE06": -1.445, "methods_agree_on_the_sign": "yes"}}, "about_the_edges": "Against the vacuum beside each face. The film's own edges are its last filled and first empty levels, wherever in the film they lie.", "the_undoped_film's_own_edges_eV": {"r²SCAN+rVV10": {"top": {"ionisation_energy": 7.12, "electron_affinity": 2.91}, "bottom": {"ionisation_energy": 7.14, "electron_affinity": 2.93}, "gap": 4.21}, "one-shot HSE06": {"top": {"ionisation_energy": 7.87, "electron_affinity": 2.46}, "bottom": {"ionisation_energy": 7.89, "electron_affinity": 2.48}, "gap": 5.41}}, "about_the_sites": "Coordinations are Hoppe's effective ones, with their weighted bond lengths, and charges are Bader's. A vacancy's place is the undoped film's O site that is left over when the others are paired with the doped film's anions. Those often move so that two or more sites share the vacancy, and another of them, a few Å away, could then as well have been given.", "with_the_dopants": {"in the top layer": {"search": "PET-MAD relaxed 573 starts, of which 0 left the phase, and r²SCAN+rVV10 relaxed 3. Of PET-MAD's starts, 1 came from the forms that like dopants or hosts take. The others ended +0.00 and +0.05 eV from this one.", "r²SCAN+rVV10_change_in_the_bonds_far_from_them_A": 0.01, "that_change_in_each_layer_from_the_top_A": [0.51, 0.21, 0.04, 0.01, 0.0, 0.0], "solution_energy_eV_per_Sr": {"r²SCAN+rVV10": -0.733, "r²SCAN": -0.742, "PBEsol": -0.667, "LDA": -0.602, "one-shot HSE06": -0.713, "methods_agree_on_the_sign": "yes"}, "change_from_the_undoped_film_in_the_top's_vacuum_over_the_bottom's_eV": {"r²SCAN+rVV10": -0.43, "r²SCAN": -0.44, "PBEsol": -0.43, "LDA": -0.43}, "the_film's_own_edges_eV": {"r²SCAN+rVV10": {"top": {"ionisation_energy": 6.64, "electron_affinity": 2.45}, "bottom": {"ionisation_energy": 7.1, "electron_affinity": 2.91}, "gap": 4.19}, "one-shot HSE06": {"top": {"ionisation_energy": 7.38, "electron_affinity": 2.0}, "bottom": {"ionisation_energy": 7.83, "electron_affinity": 2.46}, "gap": 5.38}}, "r²SCAN+rVV10_sites": [{"what": "Sr", "depth_under_the_top_layer_A": -0.22, "coordination": 5.9, "bond_A": 2.543, "bader_charge_e": 1.64}, {"what": "O vacancy", "depth_under_the_top_layer_A": 0.68, "distances_to_those_before_A": [1.98]}]}, "in the second layer": {"search": "PET-MAD relaxed 573 starts, of which 0 left the phase, and r²SCAN+rVV10 relaxed 1. Of PET-MAD's starts, 1 came from the forms that like dopants or hosts take.", "r²SCAN+rVV10_change_in_the_bonds_far_from_them_A": 0.02, "that_change_in_each_layer_from_the_top_A": [0.5, 0.41, 0.11, 0.05, 0.02, 0.01], "solution_energy_eV_per_Sr": {"r²SCAN+rVV10": 0.279, "r²SCAN": 0.128, "PBEsol": 0.14, "LDA": 0.276, "one-shot HSE06": -0.047, "methods_agree_on_the_sign": "no"}, "change_from_the_undoped_film_in_the_top's_vacuum_over_the_bottom's_eV": {"r²SCAN+rVV10": -0.33, "r²SCAN": -0.33, "PBEsol": -0.3, "LDA": -0.29}, "the_film's_own_edges_eV": {"r²SCAN+rVV10": {"top": {"ionisation_energy": 6.58, "electron_affinity": 2.67}, "bottom": {"ionisation_energy": 6.93, "electron_affinity": 3.02}, "gap": 3.91}, "one-shot HSE06": {"top": {"ionisation_energy": 7.33, "electron_affinity": 2.25}, "bottom": {"ionisation_energy": 7.68, "electron_affinity": 2.6}, "gap": 5.08}}, "r²SCAN+rVV10_sites": [{"what": "Sr", "depth_under_the_top_layer_A": 2.77, "coordination": 7.0, "bond_A": 2.481, "bader_charge_e": 1.61}, {"what": "O vacancy", "depth_under_the_top_layer_A": 1.4, "distances_to_those_before_A": [3.54]}]}, "in the middle": {"search": "PET-MAD relaxed 573 starts, of which 11 left the phase, and r²SCAN+rVV10 relaxed 3. Of PET-MAD's starts, 1 came from the forms that like dopants or hosts take. The others ended +0.21 and +0.29 eV from this one.", "r²SCAN+rVV10_change_in_the_bonds_far_from_them_A": 0.05, "that_change_in_each_layer_from_the_top_A": [0.02, 0.05, 0.23, 0.44, 0.15, 0.08], "solution_energy_eV_per_Sr": {"r²SCAN+rVV10": 1.506, "r²SCAN": 1.418, "PBEsol": 1.34, "LDA": 1.461, "one-shot HSE06": 1.398, "methods_agree_on_the_sign": "yes"}, "change_from_the_undoped_film_in_the_top's_vacuum_over_the_bottom's_eV": {"r²SCAN+rVV10": -0.35, "r²SCAN": -0.35, "PBEsol": -0.32, "LDA": -0.31}, "the_film's_own_edges_eV": {"r²SCAN+rVV10": {"top": {"ionisation_energy": 6.8, "electron_affinity": 2.87}, "bottom": {"ionisation_energy": 7.16, "electron_affinity": 3.24}, "gap": 3.92}, "one-shot HSE06": {"top": {"ionisation_energy": 7.55, "electron_affinity": 2.42}, "bottom": {"ionisation_energy": 7.91, "electron_affinity": 2.79}, "gap": 5.12}}, "r²SCAN+rVV10_sites": [{"what": "Sr", "depth_under_the_top_layer_A": 8.45, "coordination": 6.1, "bond_A": 2.445, "bader_charge_e": 1.6}, {"what": "O vacancy", "depth_under_the_top_layer_A": 7.85, "distances_to_those_before_A": [1.65]}]}}, "r²SCAN+rVV10_structure_with_the_dopants_in_the_top_layer": {"cell_A": [[7.295, 0.0, 0.0], [-3.13, 6.715, 0.0], [0.0, 0.0, 30.3]], "fractional_positions": {"O": "0.6299 0.6630 0.7692; 0.1700 0.3360 0.7642; 0.6242 0.2474 0.7627; 0.0705 0.6823 0.7500; 0.8271 0.0369 0.7193; 0.7412 0.5017 0.6999; 0.4157 0.5980 0.6957; 0.3127 0.2156 0.6851; 0.9848 0.3546 0.6717; 0.5222 0.9980 0.6642; 0.9491 0.8459 0.6607; 0.1780 0.6804 0.6241; 0.5700 0.5040 0.6163; 0.1249 0.1672 0.6103; 0.7824 0.2681 0.6021; 0.6936 0.9002 0.5888; 0.3514 0.0121 0.5771; 0.9008 0.6634 0.5706; 0.2989 0.5048 0.5642; 0.5406 0.3363 0.5298; 0.9378 0.1711 0.5232; 0.4878 0.8258 0.5174; 0.1477 0.9317 0.5076; 0.0545 0.5596 0.4939; 0.7137 0.6687 0.4854; 0.2637 0.3228 0.4767; 0.6634 0.1618 0.4711; 0.9036 0.9952 0.4368; 0.3015 0.8308 0.4310; 0.8493 0.4819 0.4228; 0.5101 0.5898 0.4144; 0.4234 0.2238 0.4003; 0.0781 0.3278 0.3914; 0.6254 0.9735 0.3840; 0.0269 0.8199 0.3780; 0.2614 0.6559 0.3433; 0.6652 0.5023 0.3367; 0.2139 0.1417 0.3301; 0.8611 0.2414 0.3227; 0.8058 0.8831 0.3063; 0.4451 0.9871 0.3016; 0.9832 0.6125 0.2850; 0.3806 0.4802 0.2844; 0.6092 0.3093 0.2483; 0.0334 0.1786 0.2415; 0.5859 0.8003 0.2401; 0.2367 0.9053 0.2308", "Sr": "0.4550 0.8761 0.7457", "Hf": "0.4466 0.3934 0.7392; 0.8087 0.0571 0.6468; 0.2610 0.9908 0.6414; 0.6204 0.6459 0.5531; 0.1852 0.7165 0.5494; 0.9845 0.3039 0.4587; 0.5503 0.3781 0.4568; 0.3492 0.9651 0.3674; 0.9111 0.0334 0.3634; 0.6988 0.6092 0.2734; 0.2942 0.7215 0.2713", "Zr": "0.9193 0.3506 0.7390; 0.8672 0.7760 0.7301; 0.2913 0.4605 0.6410; 0.8506 0.5301 0.6351; 0.6556 0.1182 0.5452; 0.2163 0.1935 0.5422; 0.0151 0.7761 0.4515; 0.5800 0.8478 0.4492; 0.3743 0.4359 0.3580; 0.9424 0.5068 0.3541; 0.7576 0.0962 0.2639; 0.2935 0.1559 0.2619"}}, "run_times": ["a crystal's r²SCAN+rVV10 relaxation in VASP, with steps from PET-MAD, 2 runs (12 atoms): 255 to 473 s each on 16 vCPUs (AMD EPYC).", "a search of the faces with the learned potential PET-MAD, 2 runs (72 atoms): 347 to 479 s each on 16 vCPUs (AMD EPYC, Intel Xeon).", "a film's r²SCAN+rVV10 relaxation in VASP, with steps from PET-MAD, 8 runs (71 to 72 atoms): 765 to 1,747 s each on 16 vCPUs (AMD EPYC, Intel Xeon).", "a search of the dopants' sites with the learned potential PET-MAD, 12 runs (71 atoms): 158 to 383 s each on 32 vCPUs (AMD EPYC, Intel Xeon).", "a search of the dopants' sites with the learned potential PET-MAD, 3 runs (71 atoms): 27 to 32 s each on 8 vCPUs (AMD EPYC).", "a film's single points in VASP, in r²SCAN+rVV10, r²SCAN, PBEsol and the LDA, with Bader's charges by critic2, 4 runs (71 to 72 atoms): 1,642 to 1,982 s each on 16 vCPUs (AMD EPYC).", "a film's one-shot HSE06 single point in VASP, after one in r²SCAN+rVV10, 4 runs (71 to 72 atoms): 1,152 to 1,705 s each on 32 vCPUs (AMD EPYC).", "a crystal's single points in VASP, in r²SCAN+rVV10, r²SCAN, PBEsol and the LDA, with Bader's charges by critic2, 2 runs (2 to 12 atoms): 99 to 268 s each on 8 vCPUs (AMD EPYC).", "a crystal's one-shot HSE06 single point in VASP, after one in r²SCAN+rVV10, 3 runs (2 to 12 atoms): 41 to 264 s each on 8 vCPUs (AMD EPYC).", "a crystal's r²SCAN+rVV10 relaxation in VASP, with steps from PET-MAD (2 atoms): 77 s on 8 vCPUs (AMD EPYC).", "a crystal's single points in VASP, in r²SCAN+rVV10, r²SCAN, PBEsol and the LDA, with Bader's charges by critic2 (12 atoms): 176 s on 16 vCPUs (AMD EPYC)."]}